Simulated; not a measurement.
{"formula": "Sr2Pd3Zn2", "space_group": "C2/m", "property": "optical response and colour of a metal", "method": {"name": "r²SCAN", "program": "dft", "known_error": "In our tests on 21 metals, its reflectance near 633 nm missed the measured one by 4 percentage points in the median, but by 19 to 28 in copper, TiN and AuAl₂, and in an earlier test by 38 in VN."}, "notes": ["The spectrum is that of independent particles, without local fields or spin–orbit coupling. The free electrons' damping isn't calculated, but taken as 0.1 eV. The transitions between bands are smeared by 0.1 eV, and their lifetimes, which would smooth peaks and dips, are left out.", "A reflectance is a flat surface's at normal incidence, and the colour is that of its mirror reflection in daylight. They and ε are means over polarisations. The film is free-standing and has that mean ε, and the sunlight is AM1.5G. The sphere is far smaller than the wavelength, and a value for a range is a mean over photon energy.", "The lowest plasmon is taken as the first energy at which ε₁ rises through zero with an ε₂ under 2, or under 5 if that zero is sharp. The strongest peak of energy loss can lie far higher."], "values": {"unscreened_plasma_energy_of_free_electrons_eV": 4.67, "least_unscreened_plasma_energy_over_polarisations_eV": 3.53, "polarisation_of_plasmon_and_onset": "in the direction in which the crystal conducts best", "lowest_plasmon_eV": 6.64, "interband_onset_eV": null, "reflectance_percent": {"450 nm": 44, "550 nm": 47, "633 nm": 52, "650 nm": 53}, "permittivity_at_633_nm": {"ε1": -4.1, "ε2": 9.3}, "interband_ε2": {"0.5 eV": 79, "0.75 eV": 39, "1 eV": 20, "1.25 eV": 12, "1.5 eV": 9.2, "2 eV": 8.9, "3 eV": 7.7, "5 eV": 3.5}, "plasmonic_quality_−ε1/ε2_at_633_nm": 0.44, "colour_CIELAB": {"L*": 75, "a*": 3, "b*": 4, "C*": 5}, "sunlight_absorbed_by_an_opaque_piece_percent": 39, "daylight_through_a_10_nm_film_percent": 44, "width_of_hyperbolic_range_eV": 0.0, "absorption_of_a_small_sphere_in_water_um2_per_um3": {"400 to 700 nm": 27, "700 to 1350 nm": 7.5}, "mean_interband_ε2_from_800_to_2500_nm": 27}, "structure": {"cell": {"a": 11.117, "b": 4.183, "c": 7.224, "beta": 116.76}, "sites": [["Sr", "4i", 0.3605, 0, 0.2498], ["Pd", "2a", 0, 0, 0], ["Pd", "4i", 0.1472, 0, 0.4339], ["Zn", "4i", 0.3734, 0, 0.7844]], "relaxed_in": "r²SCAN", "starting_structure": "a calculated one from the Alexandria database"}, "ground_state": {"method": "r²SCAN", "program": "dft", "energy_above_hull_meV_per_atom": 90, "magnetic_order": "none"}, "notes_on_the_results": {"notes": ["The free electrons' plasma energy is 4.67 eV (5.4 at 45° from c, 4.9 along b and 3.5 at 18° from a). The plasmon is given for light polarised in the direction in which the crystal conducts best. With the transitions between bands, the lowest plasmon lies at 6.64 eV, where that polarisation's ε₁ rises through zero and ε₂, with the free electrons' part, is 1.9.", "For light polarised in the direction in which the crystal conducts best, the ε₂ of the transitions between bands is already over 1 at 0.3 eV, the lowest energy that is looked at, so no onset is given. A clear window, in which it stays under 1 just above the plasmon, is looked for only where the plasmon lies under 5 eV.", "At 633 nm, by axis, ε is −8.0 + 11i along b, −5.3 + 7.9i at 42° from c and 1.1 + 8.7i at 15° from a. Depending on the polarisation, the reflectance runs from 37 to 63%, a contrast of 25 points by the unrounded values.", "The absorption of a small sphere of it in water has no strong, clear peak between 0.5 and 5 eV, but rises to 106 μm² per μm³ by 5 eV. The sphere's plasmon needs ε₁ near −3.5 and a small ε₂.", "From 1.41 eV to 4.01 eV, ε₁ is negative for one polarisation and positive for another, and that is the widest of several such stretches. But to count as hyperbolic it has to be larger in size than ε₂ in both, and no such range is 0.05 eV wide. Within that stretch it comes nearest at 2.60 eV, where ε is −4.3 + 8.0i along b and 2.5 + 7.9i at 21° from a."]}, "run_times": {"this_property": ["r²SCAN single point with independent-particle optics (7 atoms, 450 k-points, 119 bands, k·p interpolation between the k-points): 1.7 min on 4 vCPUs (AMD EPYC)."]}}